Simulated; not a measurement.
{"formula": "CrO3", "space_group": "Ama2", "property": "effective masses", "method": {"name": "r²SCAN+rVV10 without spin–orbit coupling or phonons, as the bare bands' conductivity masses, averaged over each edge's carriers at 300 K", "program": "The DFT code and BoltzTraP2 26.3.1", "known_error": "We have no test on bands as narrow as its electrons', whose masses depend strongly on the functional, and whose real carriers often hop as small polarons, while in our tests the holes' masses of nine semiconductors were 13% off HSE06's."}, "notes": ["A carrier's mass is the harmonic mean over directions.", "The distance to the next band is the least at one k-point, among the states within 0.1 eV of the edge.", "Values are capped at 50 mₑ. A heavier mass is only rough, and the interpolation's noise can make it far too light.", "Coordinates of k are in the reciprocal axes of the conventional cell.", "The remaining notes are on the crystal's structure and ground state.", "The gap in r²SCAN+rVV10 is typically 20 to 30% too narrow, by our tests."], "values": {"electron_mass_mₑ": 7.8, "electron_masses_by_direction_mₑ": {"along a": 4.5, "along b": 10, "along c": 17}, "electron_density_of_states_mass_mₑ": 13, "effective_density_of_conduction_states_at_300_K_per_cm3": 1.2e+21, "conduction_bottom_at": "near k = (0, 0, 0.4)", "distance_to_the_next_conduction_band_eV": 0.42, "hole_mass_mₑ": 2.5, "hole_masses_by_direction_mₑ": {"along c": 1.3, "along b": 2.6, "along a": "over 50"}, "hole_density_of_states_mass_mₑ": 7.8, "effective_density_of_valence_states_at_300_K_per_cm3": 5.5e+20, "valence_top_at": "zone-boundary point k = (0.5, 0.5, 0.5)", "distance_to_the_next_valence_band_eV": 0.06}, "structure": {"cell": {"a": 5.684, "b": 8.253, "c": 4.682}, "sites": [["Cr", "4b", 0.25, 0.1033, 0], ["O", "4a", 0, 0, 0.1158], ["O", "4b", 0.25, 0.1191, 0.6679], ["O", "4b", 0.25, 0.2778, 0.1312]], "relaxed_in": "r²SCAN+rVV10", "starting_structure": "a calculated one from the Materials Project"}, "ground_state": {"method": "r²SCAN+rVV10", "program": "dft", "energy_above_hull_meV_per_atom": 43, "magnetic_order": "none"}, "notes_on_the_results": {"notes": ["Holes, whose edge lies at the zone-boundary point k = (0.5, 0.5, 0.5): 1.27 mₑ along c, 2.60 along b and 51 along a, with a harmonic mean of 2.52. Their density-of-states mass, with all bands and valleys, is 7.84 mₑ. At the edge's own wavevector, the next band lies 0.31 eV lower. Among the states within 0.1 eV of the edge, that vertical distance falls to about 0.06 eV."]}, "run_times": {"this_property": ["r²SCAN+rVV10 single point with band energies, 2 runs (8 atoms, 90 k-points): 9 s (bands at 90 k-points) and 9 s (bands at 1 k-point) on 4 vCPUs (AMD EPYC).", "r²SCAN+rVV10 single point with band energies, 4 runs (8 atoms, 90 k-points): from 7 s (bands at 320 k-points) to 11 s (bands at 249 k-points) on 16 vCPUs (AMD EPYC), summing to 33 s.", "BoltzTraP2, band interpolation and Boltzmann transport (8 atoms, 4 bands, 587 irreducible k-points): 9 s on 4 vCPUs (AMD EPYC).", "Together these used 11 vCPU-minutes."]}}